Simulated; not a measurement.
{"property": "XPS core-level shifts at a defect", "host": "wurtzite ZnO", "formula": "ZnO", "space_group": "P6_3mc", "defect": "Na on a site of Zn next to an interstitial Li", "symbol": "Na_Zn–Li_i(0)", "charge": 0, "series": ["Core-level shifts of Li in wurtzite ZnO", "Core-level shifts of Na in wurtzite ZnO", "Core-level shifts of the host's atoms around a guest on a site of Zn next to an interstitial Li in wurtzite ZnO"], "method": "Every value is calculated by DFT, and not measured, in the plane-wave PAW program VASP 6.6.1. The cell has 140 sites, on a lattice from r²SCAN in our DFT code, with one mean-value k-point, a cutoff of 410 eV, a finer grid for the density than usual and the PAW files Li_GW, Na_pv, O and Zn. The start is the lowest state of this charge in an earlier search of many sites, shapes and spins, in r²SCAN and HSE06. Its relaxation is in the meta-GGA r²SCAN, as a closed shell. That state's bonds, charges and core levels are used to choose at most three atoms, within 5.5 Å of the defect. On that structure, r²SCAN, the screened hybrid HSE06 and the GGA PBEsol give each one's binding energy as the difference of two total energies (ΔSCF), without and with a whole core hole. Its electron leaves the cell, the valence electrons relax, and the atoms and the other core electrons are held. The hole has no spin, and there is no spin–orbit coupling. Such an energy holds a constant of the PAW file, so only its shift is given, from a reference in the same supercell. Our own code aligns each cell with the perfect one by its far atoms' core levels, and takes out the potential of a charged defect's images, as Kumagai and Oba's point charges (Phys. Rev. B 89, 195205) in the crystal's calculated static permittivity. Bader charges are from critic2, with the smooth valence density summed in the whole density's basins, so they can differ from all-electron ones. The warm-ups start from neutral atoms' density, which in a charged cell draws a harmless warning from VASP's mixer (BRMIX).", "definitions": "A positive shift is to a higher binding energy. It's that between two peaks of one sample, with one Fermi level, in the limit of few defects. A defect that moves the Fermi level also moves all the peaks together, which isn't counted. A charged defect's own potential is counted, with no screening by free carriers or by a nearby defect of the other sign. The initial-state part is from the Kohn–Sham core level in the ground state, and the screening part is the rest, which is negative where the electrons screen the hole better than at the reference. The final state is the one that an SCF with a closed shell reached, and there are no satellites, widths or intensities. Few atoms lie beside a dilute defect, so a shift doesn't show that its peak could be seen. A small v is a vacancy.", "lab_check": "This method missed its lab check, whose mark was a mean miss of 25%. On 36 shifts of a host's atom with one or two known bonds changed, r²SCAN's mean miss was 0.63 eV, or 56% of the measured shifts' mean size (59% in HSE06 and 52% in PBEsol). Of the 34 that were measured at 0.3 eV or more, it gave 33 the right sign and 1 almost no shift, but it gave the smaller shift of Si–H in silicon the wrong sign. All are lines of O, C, Si, Ge or As, so no metal's line was checked, and none was measured at a lone defect in a bulk crystal. They are of the same bond at a surface, at an interface or in a film, where its strain, screening and charge differ. Our shift was too large in 13 of the 14 where our defect was charged (mostly O–H), and too small in 15 of the 22 where it was neutral. On 6 shifts between two forms of a guest, mostly in heavily doped or implanted samples, r²SCAN's mean miss was 2.55 eV (89%), with every sign right. Most of that miss is from two shifts in SiO₂ between forms of opposite charge, which it made about 2.5 times too large.", "known_error": "In our tests in r²SCAN, a cell about twice as large moved 35 shifts at 16 charged defects by a mean 0.02 eV (1.5% of their mean size) and at most 0.08, and 12 shifts at 6 neutral ones by a mean 0.04 eV (6%) and at most 0.15, at a deep defect in silicon. A cutoff of 600 eV with harder PAW files for the light elements moved 20 shifts by a mean 0.01 eV (0.7%). Like atoms' core levels in the perfect cells differ by up to 0.04 eV, and mostly by under 0.01, so a shift of under 0.1 eV means little. Searching 61 defects again, with three times the random moves, found a lower state at 7 of their 183 stable charges (4%).", "lines": [{"line": "Li 1s", "atom": "Li1", "which": "the defect's own Li", "neighbours_in_r²SCAN": "3 O at 1.87 to 1.94 Å, 1 Na at 2.41 Å and 5 Zn at 2.43 to 2.52 Å", "Bader_charge_in_r²SCAN_e": 0.83, "against": "the line of Li_Zn(-1) in the same crystal", "shift_eV": {"r²SCAN": 2.02, "HSE06": 2.08, "PBEsol": 1.82}, "agreement_between_methods": "The three methods agree on the sign. They span 0.26 eV, or 13% of their mean size.", "parts_in_r²SCAN_eV": {"initial_state": 2.42, "screening": -0.4}, "alignment_and_images_included_in_r²SCAN_eV": 0.43, "reference_sites_in_r²SCAN": [{"neighbours": "4 O at 1.97 to 1.98 Å", "Bader_charge_e": 0.86}]}, {"line": "Na 1s", "atom": "Na2", "which": "the defect's own Na", "neighbours_in_r²SCAN": "4 O at 2.13 to 2.26 Å and 1 Li at 2.41 Å", "Bader_charge_in_r²SCAN_e": 0.84, "against": "the line of Na_Zn(-1) in the same crystal", "shift_eV": {"r²SCAN": 0.82, "HSE06": 0.84, "PBEsol": 0.77}, "agreement_between_methods": "The three methods agree on the sign. They span 0.07 eV, or 9% of their mean size.", "parts_in_r²SCAN_eV": {"initial_state": 0.88, "screening": -0.06}, "alignment_and_images_included_in_r²SCAN_eV": 0.38, "reference_sites_in_r²SCAN": [{"neighbours": "4 O at 2.18 to 2.20 Å", "Bader_charge_e": 0.84}]}, {"line": "O 1s", "atom": "O4", "which": "the O whose bonds the defect changes most, or one of several such, which is on or near a site of its own, 1.9 Å from the nearest part of the defect", "neighbours_in_r²SCAN": "1 Li at 1.87 Å, 3 Zn at 1.97 to 1.99 Å and 1 Na at 2.25 Å", "Bader_charge_in_r²SCAN_e": -1.34, "against": "the line of O in the perfect crystal", "shift_eV": {"r²SCAN": -0.25, "HSE06": -0.25, "PBEsol": -0.28}, "agreement_between_methods": "The three methods agree on the sign. They span 0.03 eV, or 12% of their mean size.", "parts_in_r²SCAN_eV": {"initial_state": -0.41, "screening": 0.16}, "alignment_and_images_included_in_r²SCAN_eV": 0.01, "reference_sites_in_r²SCAN": [{"neighbours": "4 Zn at 1.97 to 1.98 Å", "Bader_charge_e": -1.27}]}], "structure_in_r²SCAN": {"shape": "One Li lies between the sites, with 3 O at 1.87 to 1.94 Å, 1 Na at 2.41 Å and 5 Zn at 2.43 to 2.52 Å. One Na lies on a 4-fold site of Zn, with 4 O at 2.13 to 2.26 Å and 1 Li at 2.41 Å. Those two atoms are 2.41 Å apart.", "largest_force_eV_per_Å": 0.03, "triplet_above_the_closed_shell_at_this_structure_and_k_point_eV": 2.08, "nearest_and_most_shifted_atoms": {"columns": "atom, x, y and z (Å from the defect's middle), Bader charge (e), and initial-state shift (eV; Li 1s, Na 1s, O 1s and Zn 2p) from its own site in the perfect crystal, or for one of the defect's own atoms from its reference", "rows": ["Li1 0.002 0.990 -0.684 +0.83 +2.42", "Na2 -0.001 -0.990 0.685 +0.84 +0.88", "O3 1.654 0.274 -0.184 -1.34 -0.41", "O4 -1.651 0.273 -0.185 -1.34 -0.41", "O5 0.002 2.847 -0.125 -1.32 +0.23", "O6 0.003 -2.929 -0.187 -1.29 -0.93", "O7 0.002 -0.794 2.820 -1.30 -0.81", "Zn8 -1.745 2.072 0.622 +1.25 +0.27", "Zn9 1.749 2.078 0.621 +1.25 +0.27", "Zn10 1.735 0.119 -2.167 +1.25 +0.27", "Zn11 -1.730 0.118 -2.170 +1.25 +0.27", "Zn12 0.003 3.037 -2.153 +1.25 +0.37", "O13 0.003 -0.744 -2.654 -1.29 +0.14", "O14 -1.599 2.024 -2.707 -1.28 +0.12", "O15 1.604 2.024 -2.707 -1.28 +0.12", "Zn16 0.003 -2.686 3.193 +1.26 -0.14"]}, "references": {"Li_Zn(-1)": "One Li lies on a 4-fold site of Zn, with 4 O at 1.97 to 1.98 Å.", "Na_Zn(-1)": "One Na lies on a 4-fold site of Zn, with 4 O at 2.18 to 2.20 Å."}, "primitive_cell_Å": ["3.2354 0.0000 0.0000", "-1.6177 2.8020 0.0000", "0.0000 0.0000 5.2115"], "supercell_matrix": [[2, 4, -1], [1, -3, -1], [-4, -3, -1]], "nearest_image_Å": 12.4}, "run_times": ["r²SCAN relaxation in VASP, with core levels and a triplet's single point, 3 runs (140 to 141 atoms): 674 to 742 s each on 16 vCPUs (AMD EPYC).", "r²SCAN relaxation of the perfect cell in VASP, with core levels (140 atoms): 606 s on 16 vCPUs (AMD EPYC).", "r²SCAN single point in VASP, and its Bader charges in critic2, 4 runs (140 to 141 atoms): 365 to 525 s each on 16 vCPUs (AMD EPYC).", "r²SCAN single points without a core hole and with each, in VASP, from a semilocal warm-up, 4 runs (140 to 141 atoms): 457 to 1,705 s each on 16 vCPUs (AMD EPYC, Intel Xeon).", "HSE06 single point without a core hole, in VASP, from a semilocal warm-up, 4 runs (140 to 141 atoms): 999 to 1,873 s each on 16 vCPUs (AMD EPYC, Intel Xeon).", "HSE06 single point with a core hole, in VASP, from a semilocal warm-up, 6 runs (140 to 141 atoms): 1,393 to 1,996 s each on 16 vCPUs (AMD EPYC).", "PBEsol single points without a core hole and with each, in VASP, from a semilocal warm-up, 4 runs (140 to 141 atoms): 369 to 687 s each on 16 vCPUs (AMD EPYC, Intel Xeon).", "PBEsol single point without a core hole, in VASP, from a semilocal warm-up (140 atoms): 241 s on 16 vCPUs (AMD EPYC)."]}